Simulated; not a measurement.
{"formula": "Mg2HgZnS4", "space_group": "I-42m", "property": "elastic stiffness", "method": {"name": "r²SCAN, from the stresses under strains of about 1% with the atoms relaxed, at 0 K", "program": "dft", "known_error": "In our tests of r²SCAN on semiconductors and insulators without moments, the bulk modulus was typically 6% from the measured one (167 crystals), and the shear modulus 4%, mostly too high (57)."}, "notes": ["The constants are the independent ones, in Voigt's notation, with x along a and y in the plane of a and b.", "The first three moduli are a polycrystal's, as Hill's means of Reuss's and Voigt's bounds, and they give the sound speeds and the Debye temperature. The hydrostatic bulk modulus is a single crystal's, in the limit of zero pressure. The minimum conductivity is Cahill's estimate of what vibrations alone would carry in the same solid fully disordered, at high temperature, and isn't the crystal's.", "An elastically stable crystal can still have unstable vibrations.", "The values leave out spin–orbit coupling.", "The remaining notes are on the crystal's structure and ground state.", "The gap in r²SCAN is typically 20 to 30% too narrow, by our tests."], "structure": {"cell": {"a": 5.691, "c": 11.155}, "sites": [["Mg", "4d", 0, 0.5, 0.25], ["Hg", "2a", 0, 0, 0], ["Zn", "2b", 0, 0, 0.5], ["S", "8i", 0.2326, 0.2326, 0.374]], "relaxed_in": "r²SCAN", "starting_structure": "a calculated one from the Alexandria database"}, "values": {"bulk_modulus_GPa": 63.4, "shear_modulus_GPa": 22.1, "young_modulus_GPa": 59.5, "poisson_ratio": 0.34, "elastically_stable": true, "elastic_constants_GPa": {"C11": 82.0, "C12": 56.2, "C13": 54.5, "C33": 77.1, "C44": 31.6, "C66": 33.3}, "density_g_per_cm3": 4.07, "hydrostatic_bulk_modulus_GPa": 63.3, "bulk_modulus_bounds_GPa": [63.3, 63.5], "shear_modulus_bounds_GPa": [19.9, 24.4], "universal_anisotropy_index": 1.1, "bulk_over_shear_modulus": 2.87, "young_moduli_along_x_y_z_GPa": [36.3, 36.3, 34.1], "linear_compressibilities_along_x_y_z_per_TPa": [4.79, 4.79, 6.19], "longitudinal_sound_speed_km_per_s": 4.78, "transverse_sound_speed_km_per_s": 2.33, "mean_sound_speed_km_per_s": 2.62, "debye_temperature_K": 276, "minimum_lattice_thermal_conductivity_W_per_m_K": 0.66}, "ground_state": {"method": "r²SCAN", "program": "dft", "energy_above_hull_meV_per_atom": 29, "magnetic_order": "none"}, "run_times": {"this_property": ["r²SCAN relaxation in a fixed cell for the elastic constants, 2 runs (8 atoms, 5×5×5 k-mesh, 5 steps): 10 to 14 s each on 16 vCPUs (AMD EPYC).", "r²SCAN relaxation in a fixed cell for the elastic constants, 3 runs (8 atoms, 5×5×5 k-mesh): from 9 s (1 step) to 25 s (4 steps) on 4 vCPUs (AMD EPYC), summing to 59 s.", "Together these used 10 vCPU-minutes."]}}